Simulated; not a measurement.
{"material": "amorphous SiO₂/largely crystalline HfO₂ with an oxide layer of 75% In and 25% V", "family": "dipole layers between amorphous silica and largely crystalline hafnia", "design": {"dopant": "In", "codopant": "V", "share": 25}, "added_cations_1e14_per_cm2": {"In": 5.44, "V": 1.81}, "method": "Learned potentials made this structure. NEP89 quenched the two films, and PET-MAD relaxed them, and then, with every mass set to 25 u, melted the middle of the stack at 5000 K, held it at 3200 K for 4.5 ps, cooled it to 1400 K in 9 ps and then to 100 K, and relaxed it. r²SCAN at 500 eV (PAW, Γ point, dipole correction) then relaxed it for up to 12 steps, towards 0.12 eV/Å. Atoms tagged 0 stayed where the potentials put them, and those tagged 2 moved as one body. The undoped stacks' and crystalline oxides' values were calculated beforehand in the DFT code, with the same PAW files. A threshold shift is the vacuum step of a blank, which is the same stack with a layer of HfO₂, less this stack's.", "check_against_measurements": "This method missed its check: for six elements, differences between mean shifts were 0.32 V off, where 0.25 was allowed and predicting no change gives 0.44. That supports a large change's direction, and not its size. The other quantities are unchecked. No measured shift was compared for In. No measured shift was compared for V.", "limits": "There is no silicon channel, gate metal or fixed charge, and the layer was put at the interface by hand. The potentials have no explicit long-range electrostatics. PET-MAD's energies favour large dipoles more than r²SCAN's do, so it probably exaggerates differences between layers. The slab's free faces can set its gap. The melt's height is fixed by an assumed volume for each oxide, which the added thickness mostly repeats.", "note": "This is one small glass. Its step scatters from glass to glass by 0.6 to 1.2 V, depending on the layer, so only the mean of many is a prediction. A state's shares are as the DFT code divides it among the atoms, and another division would give other shares.", "zero_of_the_shifts": "The blank only adds HfO₂ to HfO₂, which should shift nothing, yet its vacuum step lies 0.26 ± 0.05 V from that of the stack with no layer, for an unknown cause. So the zero of these shifts is unsure by about that much, and those from the blank were mostly more negative than the measured ones. This layer's mean shift is negative from the blank and positive from the stack with no layer, so the calculation doesn't show which way it moves a threshold.", "threshold_shift_of_all_cells_V": {"mean": -0.093, "standard_error": 0.066, "cells": 123, "mean_from_the_stack_with_no_layer": 0.174}, "r2SCAN": {"vacuum_step_hafnia_less_silica_eV": -1.386, "slab_gap_eV": 0.733, "highest_filled_state_shares": {"Si": 0.01, "O": 0.94, "Hf": 0.0, "In": 0.04, "V": 0.0}, "lowest_empty_state_shares": {"Si": 0.0, "O": 0.24, "Hf": 0.03, "In": 0.0, "V": 0.73}, "threshold_shift_V": -0.697, "largest_force_left_eV_per_angstrom": 0.082, "dopants": {"In": {"effective_coordination_number": 4.47, "oxygen_bond_angstrom": 2.098, "share_of_its_oxygens_on_Si": 0.56, "share_of_its_oxygens_on_Hf": 0.6}, "V": {"effective_coordination_number": 3.96, "oxygen_bond_angstrom": 1.745, "share_of_its_oxygens_on_Si": 0.25, "share_of_its_oxygens_on_Hf": 0.62}}, "Si_O_Si_bridges": 38, "oxygens_on_one_Si": 20, "O_O_bonds": 0}, "structure_from_the_learned_potentials": {"cell_angstrom": [10.5, 10.5, 29.0], "elements": "Si Si Si O O Si O Si O O O O O Si O Si O Si O O O Si O O Si O O O O O Si Si Si O Si Si O Si O O O O Si O Si O O O O O Si Si O O O Si Si O O O Si O O Si O O O O O O O O Hf O O O Hf O O O O O O O O O O O Hf Hf O O O O Hf O Hf Hf Hf Hf Hf O O O O Hf O Hf O Hf Hf O O O O Hf O O Hf O Hf Hf Hf O O Hf Hf O Hf Hf O O O O Hf O O O O O O O O O O In O O V O In O O O V O In O O In In O In O O O", "tags": "1000001001111010101000100000111111001100000110100011111111101111011010001222122122122221111112211121212112121222112111222112211122122121112212211111111111111111111111", "positions_angstrom": [[3.292, 6.468, 11.727], [4.351, 6.326, 8.671], [2.448, 8.462, 7.822], [2.838, 4.144, 5.982], [7.627, 9.33, 5.124], [5.653, 1.527, 7.572], [5.148, 0.799, 8.859], [7.677, 0.293, 5.819], [6.146, 0.677, 6.252], [2.581, 2.871, 17.762], [0.203, 10.329, 18.15], [1.222, 2.761, 11.014], [4.612, 9.896, 10.805], [7.079, 5.138, 5.925], [10.244, 9.852, 14.108], [1.261, 4.443, 6.232], [2.708, 0.985, 9.865], [0.442, 7.311, 6.173], [0.771, 7.392, 14.528], [1.574, 8.473, 6.439], [0.241, 3.421, 5.431], [9.214, 2.897, 5.747], [9.061, 4.224, 10.306], [8.537, 1.519, 5.088], [8.112, 7.9, 5.754], [5.745, 7.101, 8.513], [7.882, 7.853, 7.375], [10.353, 6.924, 7.624], [1.289, 0.108, 11.888], [2.713, 5.052, 12.363], [10.5, 7.709, 9.095], [8.851, 10.224, 10.348], [9.012, 5.777, 10.691], [10.436, 6.454, 10.127], [7.291, 6.694, 8.364], [4.309, 4.074, 6.661], [9.044, 6.171, 12.241], [5.292, 8.188, 13.474], [3.362, 9.729, 8.17], [4.557, 2.524, 6.973], [8.149, 4.062, 5.363], [8.451, 0.153, 7.237], [8.473, 1.536, 8.105], [9.52, 8.924, 9.622], [3.919, 0.011, 9.472], [7.405, 5.312, 7.516], [1.444, 8.406, 9.083], [3.285, 7.091, 7.736], [7.002, 2.208, 8.175], [9.685, 7.836, 5.32], [6.088, 10.263, 11.49], [0.011, 0.399, 12.869], [7.874, 6.566, 9.838], [3.876, 6.27, 10.218], [6.242, 1.204, 12.176], [6.541, 2.232, 13.468], [0.373, 8.847, 15.209], [9.212, 1.135, 9.493], [4.022, 8.144, 16.514], [4.376, 4.826, 8.095], [1.709, 3.216, 16.379], [4.498, 7.05, 12.653], [3.076, 1.94, 12.448], [2.114, 1.382, 11.296], [0.984, 4.418, 7.852], [9.273, 0.048, 11.866], [0.276, 1.92, 13.388], [9.368, 2.627, 7.345], [6.31, 1.473, 14.916], [7.318, 6.586, 5.19], [1.026, 5.926, 5.594], [5.529, 4.662, 5.735], [3.931, 8.159, 18.668], [3.809, 6.383, 22.089], [6.297, 1.136, 23.848], [3.81, 9.882, 22.091], [6.597, 2.801, 19.71], [6.339, 6.383, 21.892], [1.092, 6.379, 21.913], [5.2, 4.694, 20.15], [6.296, 4.634, 23.846], [3.497, 1.129, 23.909], [5.301, 1.094, 20.26], [8.736, 8.13, 23.912], [1.051, 4.629, 23.869], [6.296, 8.139, 23.842], [9.066, 2.876, 22.097], [2.494, 1.2, 19.92], [6.63, 9.896, 19.82], [1.924, 3.408, 13.158], [5.226, 8.046, 20.269], [10.434, 4.727, 20.252], [10.054, 8.17, 16.443], [6.338, 9.89, 21.888], [2.348, 6.38, 23.492], [0.114, 6.236, 18.158], [1.397, 6.299, 19.745], [9.176, 4.55, 18.479], [10.184, 1.127, 22.392], [1.374, 9.971, 19.69], [7.589, 9.881, 23.476], [10.306, 8.171, 20.008], [1.093, 9.881, 21.911], [2.351, 8.127, 20.05], [5.163, 2.817, 18.288], [2.348, 2.878, 23.492], [7.783, 8.11, 20.142], [10.181, 4.627, 22.394], [8.004, 2.826, 18.145], [7.589, 6.38, 23.479], [2.348, 9.88, 23.493], [9.066, 9.878, 22.095], [7.702, 4.63, 19.889], [8.273, 9.625, 18.323], [6.341, 2.879, 21.889], [1.385, 2.857, 19.85], [2.509, 4.517, 19.899], [1.773, 9.601, 15.607], [7.589, 2.877, 23.478], [3.496, 8.13, 23.908], [4.928, 4.632, 22.373], [4.012, 4.609, 18.436], [6.616, 6.362, 19.801], [1.093, 2.874, 21.91], [3.812, 2.881, 22.093], [9.332, 1.192, 18.601], [0.156, 6.078, 16.084], [10.444, 1.14, 20.306], [4.926, 8.134, 22.37], [4.929, 1.132, 22.372], [3.98, 0.651, 16.215], [1.052, 8.131, 23.869], [8.735, 4.627, 23.91], [1.609, 4.839, 16.482], [10.182, 8.13, 22.394], [10.45, 2.933, 18.491], [7.789, 1.081, 19.936], [5.395, 9.748, 18.33], [1.053, 1.132, 23.869], [8.739, 1.126, 23.911], [0.338, 2.436, 16.077], [9.066, 6.379, 22.1], [3.495, 4.631, 23.907], [9.167, 4.815, 16.333], [5.432, 6.412, 18.15], [0.507, 6.466, 12.676], [6.157, 7.484, 14.637], [4.172, 9.247, 14.156], [9.004, 8.118, 18.775], [4.568, 4.59, 16.411], [5.274, 6.417, 16.017], [2.815, 9.782, 18.228], [8.073, 2.755, 13.382], [8.16, 6.634, 18.303], [3.494, 9.604, 15.703], [6.274, 9.079, 12.578], [4.041, 1.017, 18.415], [7.244, 10.051, 10.344], [2.92, 6.387, 18.34], [0.192, 3.503, 9.406], [4.77, 2.748, 15.371], [5.441, 3.435, 13.527], [9.485, 3.207, 14.69], [2.025, 7.451, 11.801], [0.415, 4.712, 13.995], [2.664, 2.981, 15.032]]}, "structure_after_r2SCAN": {"cell_angstrom": [10.5, 10.5, 29.0], "elements": "Si Si Si O O Si O Si O O O O O Si O Si O Si O O O Si O O Si O O O O O Si Si Si O Si Si O Si O O O O Si O Si O O O O O Si Si O O O Si Si O O O Si O O Si O O O O O O O O Hf O O O Hf O O O O O O O O O O O Hf Hf O O O O Hf O Hf Hf Hf Hf Hf O O O O Hf O Hf O Hf Hf O O O O Hf O O Hf O Hf Hf Hf O O Hf Hf O Hf Hf O O O O Hf O O O O O O O O O O In O O V O In O O O V O In O O In In O In O O O", "tags": "1000001001111010101000100000111111001100000110100011111111101111011010001222122122122221111112211121212112121222112111222112211122122121112212211111111111111111111111", "positions_angstrom": [[3.284, 6.34, 11.722], [4.351, 6.326, 8.671], [2.448, 8.462, 7.822], [2.838, 4.144, 5.982], [7.627, 9.33, 5.124], [5.653, 1.527, 7.572], [5.125, 0.826, 8.87], [7.677, 0.293, 5.819], [6.146, 0.677, 6.252], [2.459, 2.72, 17.693], [0.077, 10.207, 18.054], [1.149, 2.637, 10.999], [4.606, 9.795, 10.754], [7.079, 5.138, 5.925], [10.142, 9.742, 14.088], [1.261, 4.443, 6.232], [2.676, 0.908, 9.873], [0.442, 7.311, 6.173], [0.623, 7.249, 14.46], [1.574, 8.473, 6.439], [0.241, 3.421, 5.431], [9.214, 2.897, 5.747], [9.047, 4.185, 10.183], [8.537, 1.519, 5.088], [8.112, 7.9, 5.754], [5.745, 7.101, 8.513], [7.882, 7.853, 7.375], [10.353, 6.924, 7.624], [1.156, -0.035, 11.821], [2.664, 4.906, 12.272], [10.507, 7.689, 9.097], [8.815, 10.184, 10.318], [8.998, 5.714, 10.645], [10.434, 6.431, 10.129], [7.291, 6.694, 8.364], [4.309, 4.074, 6.661], [9.025, 6.029, 12.208], [5.329, 8.003, 13.416], [3.362, 9.729, 8.17], [4.557, 2.524, 6.973], [8.149, 4.062, 5.363], [8.451, 0.153, 7.237], [8.473, 1.536, 8.105], [9.525, 8.903, 9.61], [3.922, -0.009, 9.467], [7.405, 5.312, 7.516], [1.451, 8.382, 9.088], [3.285, 7.091, 7.736], [7.002, 2.208, 8.175], [9.685, 7.836, 5.32], [6.079, 10.11, 11.448], [-0.087, 0.282, 12.844], [7.877, 6.56, 9.833], [3.881, 6.241, 10.213], [6.192, 1.009, 12.212], [6.496, 2.103, 13.437], [0.288, 8.709, 15.152], [9.201, 1.103, 9.488], [3.955, 8.004, 16.412], [4.376, 4.826, 8.095], [1.597, 3.079, 16.312], [4.505, 6.826, 12.689], [2.966, 1.742, 12.464], [2.014, 1.239, 11.284], [0.984, 4.418, 7.852], [9.152, -0.016, 11.862], [0.209, 1.792, 13.355], [9.368, 2.627, 7.345], [6.358, 1.416, 14.936], [7.318, 6.586, 5.19], [1.026, 5.926, 5.594], [5.529, 4.662, 5.735], [3.804, 8.022, 18.58], [3.688, 6.243, 21.998], [6.175, 0.996, 23.757], [3.688, 9.742, 22.0], [6.475, 2.671, 19.607], [6.217, 6.243, 21.8], [0.97, 6.239, 21.821], [5.08, 4.559, 20.049], [6.174, 4.494, 23.754], [3.375, 0.989, 23.818], [5.183, 0.957, 20.162], [8.615, 7.99, 23.82], [0.929, 4.489, 23.777], [6.175, 7.999, 23.75], [8.944, 2.736, 22.006], [2.372, 1.053, 19.841], [6.509, 9.758, 19.728], [1.87, 3.272, 13.124], [5.104, 7.903, 20.175], [10.316, 4.584, 20.172], [10.005, 8.051, 16.419], [6.217, 9.75, 21.796], [2.226, 6.24, 23.401], [-0.013, 6.08, 18.09], [1.283, 6.154, 19.662], [9.064, 4.41, 18.402], [10.062, 0.988, 22.3], [1.243, 9.83, 19.591], [7.468, 9.741, 23.385], [10.186, 8.043, 19.909], [0.971, 9.741, 21.82], [2.228, 7.988, 19.963], [5.041, 2.676, 18.182], [2.226, 2.738, 23.4], [7.673, 7.968, 20.078], [10.059, 4.487, 22.303], [7.876, 2.709, 18.054], [7.467, 6.24, 23.387], [2.226, 9.74, 23.401], [8.944, 9.738, 22.004], [7.584, 4.506, 19.797], [8.13, 9.463, 18.215], [6.219, 2.739, 21.798], [1.27, 2.712, 19.764], [2.391, 4.374, 19.808], [1.746, 9.411, 15.452], [7.467, 2.737, 23.386], [3.375, 7.99, 23.817], [4.806, 4.492, 22.281], [3.883, 4.482, 18.336], [6.493, 6.225, 19.713], [0.972, 2.734, 21.818], [3.69, 2.741, 22.002], [9.215, 1.067, 18.492], [0.056, 5.946, 16.025], [10.316, 0.998, 20.211], [4.805, 7.994, 22.279], [4.807, 0.992, 22.28], [3.94, 0.488, 16.111], [0.931, 7.991, 23.778], [8.613, 4.487, 23.818], [1.502, 4.7, 16.43], [10.06, 7.99, 22.303], [10.327, 2.801, 18.412], [7.663, 0.941, 19.817], [5.27, 9.6, 18.249], [0.931, 0.992, 23.778], [8.617, 0.986, 23.819], [0.222, 2.31, 16.01], [8.945, 6.24, 22.008], [3.374, 4.492, 23.816], [9.052, 4.699, 16.245], [5.311, 6.275, 18.066], [0.5, 6.304, 12.611], [6.202, 7.354, 14.604], [4.213, 9.093, 14.062], [8.866, 7.984, 18.696], [4.482, 4.472, 16.318], [5.245, 6.282, 15.942], [2.69, 9.643, 18.138], [8.001, 2.68, 13.262], [8.022, 6.527, 18.189], [3.463, 9.45, 15.572], [6.282, 8.854, 12.455], [3.911, 0.872, 18.329], [7.212, 9.988, 10.271], [2.791, 6.253, 18.249], [0.202, 3.433, 9.37], [4.707, 2.586, 15.353], [5.334, 3.246, 13.483], [9.392, 3.105, 14.607], [2.044, 7.347, 11.845], [0.372, 4.555, 13.929], [2.592, 2.84, 14.999]]}, "run_times": ["melt and quench of 2 cells with the learned potential PET-MAD, 64 runs (166 atoms): 2,128 to 5,548 s each on 4 vCPUs (AMD EPYC, Intel Xeon).", "r²SCAN relaxation, 127 runs (166 atoms): 118 to 1,987 s each on 16 vCPUs (AMD EPYC, Intel Xeon).", "HSE06 single point, 4 runs (166 atoms): 522 to 996 s each on 16 vCPUs (AMD EPYC, Intel Xeon)."]}